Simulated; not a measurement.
{"material": "amorphous SiO₂/largely crystalline HfO₂ with an oxide layer of 75% Ho and 25% Ce", "family": "dipole layers between amorphous silica and largely crystalline hafnia", "design": {"dopant": "Ho", "codopant": "Ce", "share": 25}, "added_cations_1e14_per_cm2": {"Ce": 1.81, "Ho": 5.44}, "method": "Learned potentials made this structure. NEP89 quenched the two films, and PET-MAD relaxed them, and then, with every mass set to 25 u, melted the middle of the stack at 5000 K, held it at 3200 K for 4.5 ps, cooled it to 1400 K in 9 ps and then to 100 K, and relaxed it. r²SCAN in our DFT code at 500 eV (PAW, Γ point, dipole correction) then relaxed it for up to 12 steps, towards 0.12 eV/Å. Atoms tagged 0 stayed where the potentials put them, and those tagged 2 moved as one body. The undoped stacks' and crystalline oxides' values were calculated beforehand in our DFT code, with the same PAW files. A threshold shift is the vacuum step of a blank, which is the same stack with a layer of HfO₂, less this stack's. The learned potential is poor for open 4f shells, so it melted Y in place of Ho, and only the DFT relaxation tells the two apart. There Ho is trivalent, with its 4f electrons held in the core, so their levels are left out of the gap.", "check_against_measurements": "This method missed its check: for six elements, differences between mean shifts were 0.32 V off, where 0.25 was allowed and predicting no change gives 0.44. That supports a large change's direction, and not its size. The other quantities are unchecked. No measured shift was compared for Ce. No measured shift was compared for Ho.", "limits": "There is no silicon channel, gate metal or fixed charge, and the layer was put at the interface by hand. The potentials have no explicit long-range electrostatics. PET-MAD's energies favour large dipoles more than r²SCAN's do, so it probably exaggerates differences between layers. The slab's free faces can set its gap. The melt's height is fixed by an assumed volume for each oxide, which the added thickness mostly repeats.", "note": "This is one small glass. Its step scatters from glass to glass by 0.6 to 1.2 V, depending on the layer, so only the mean of many is a prediction. A state's shares are as our DFT code divides it among the atoms, and another division would give other shares.", "caution": "Some of these results are doubtful; see the notes after them.", "zero_of_the_shifts": "The blank only adds HfO₂ to HfO₂, which should shift nothing, yet its vacuum step lies 0.26 ± 0.05 V from that of the stack with no layer, for an unknown cause. So the zero of these shifts is unsure by about that much, and those from the blank were mostly more negative than the measured ones.", "threshold_shift_of_all_cells_V": {"mean": -0.411, "standard_error": 0.067, "cells": 126, "mean_from_the_stack_with_no_layer": -0.133}, "r2SCAN": {"vacuum_step_hafnia_less_silica_eV": -1.682, "slab_gap_eV": 1.617, "highest_filled_state_shares": {"O": 0.94, "Si": 0.0, "Hf": 0.05, "Ho": 0.01, "Ce": 0.0}, "lowest_empty_state_shares": {"O": 0.05, "Si": 0.0, "Hf": 0.01, "Ho": 0.0, "Ce": 0.94}, "threshold_shift_V": 0.591, "largest_force_left_eV_per_angstrom": 0.524, "dopants": {"Ce": {"effective_coordination_number": 4.63, "oxygen_bond_angstrom": 2.17, "share_of_its_oxygens_on_Si": 0.3, "share_of_its_oxygens_on_Hf": 0.6}, "Ho": {"effective_coordination_number": 5.01, "oxygen_bond_angstrom": 2.213, "share_of_its_oxygens_on_Si": 0.47, "share_of_its_oxygens_on_Hf": 0.53}}, "Si_O_Si_bridges": 40, "oxygens_on_one_Si": 15, "O_O_bonds": 0}, "structure_from_the_learned_potentials": {"cell_angstrom": [10.5, 10.5, 29.0], "elements": "O O O Si O O Si Si O O O O O O Si O O Si Si O O O Si O O Si Si Si Si O O O Si Si O O O O O O O O O Si O Si O O O O O O Si Si Si O Si O Si O Si O O Si O Si Si O O O O O O O Hf Hf O O O Hf O O O Hf O Hf Hf O O O O Hf O Hf O O Hf O Hf O Hf O O Hf O Hf O O O O O O Hf O O O O Hf Hf Hf O O O O O Hf O Hf O O O Hf Hf Hf O O Hf O Hf O O O O O O O O O O Ho O Ce O O O O O Ho Ho Ce O Ho O Ho Ho", "tags": "010101000100110001111001111100000010100001110011001100111000000011110011212111122111122221111111211112222122122221112211222111121211211221221121111111111111111111111", "positions_angstrom": [[1.491, 1.993, 8.627], [2.096, 4.282, 9.968], [9.067, 2.102, 5.122], [5.875, 8.515, 13.149], [9.126, 8.83, 7.279], [5.896, 2.388, 11.762], [10.117, 4.784, 8.003], [3.852, 3.66, 6.29], [1.049, 8.034, 7.346], [5.495, 8.546, 9.489], [8.272, 7.332, 5.279], [5.706, 0.946, 7.848], [7.37, 2.151, 9.562], [0.343, 10.176, 8.779], [5.2, 6.271, 6.905], [8.322, 10.027, 5.084], [3.523, 3.583, 7.85], [0.767, 0.946, 9.62], [4.343, 2.801, 11.443], [1.284, 3.19, 14.25], [10.288, 3.884, 12.317], [2.605, 4.09, 5.378], [10.39, 8.672, 8.282], [4.866, 9.045, 14.27], [10.068, 8.585, 12.208], [7.405, 2.438, 11.161], [6.666, 9.012, 10.451], [9.411, 4.636, 11.144], [1.323, 4.971, 5.753], [8.034, 4.657, 5.475], [4.728, 7.453, 5.899], [4.507, 6.543, 8.352], [7.152, 0.854, 8.6], [3.943, 8.838, 6.195], [3.02, 7.762, 10.169], [4.949, 4.838, 6.201], [9.913, 4.56, 9.595], [9.481, 3.463, 7.299], [6.614, 1.457, 5.403], [8.233, 0.871, 7.38], [0.058, 4.29, 5.013], [7.439, 10.141, 9.599], [3.352, 2.256, 12.579], [4.068, 7.977, 9.011], [1.112, 4.947, 7.381], [1.286, 8.006, 5.733], [0.511, 1.153, 11.122], [3.783, 2.252, 10.026], [4.82, 10.1, 5.768], [6.773, 6.34, 7.166], [7.863, 4.06, 11.278], [10.109, 7.817, 9.606], [9.26, 3.594, 5.682], [5.319, 1.043, 6.258], [2.689, 3.084, 9.124], [5.295, 7.006, 12.816], [7.438, 8.109, 15.441], [9.29, 6.03, 7.364], [9.034, 8.709, 5.654], [0.013, 8.662, 5.005], [8.076, 6.075, 6.282], [2.578, 8.879, 5.345], [1.52, 6.485, 5.256], [8.101, 0.973, 5.758], [9.444, 6.174, 11.561], [0.755, 4.6, 13.55], [9.376, 7.726, 11.071], [7.776, 7.902, 10.803], [3.565, 8.89, 7.774], [4.25, 2.17, 5.862], [7.125, 3.937, 17.018], [8.358, 1.579, 12.078], [6.876, 5.41, 23.288], [9.378, 9.862, 18.52], [4.164, 5.647, 23.388], [3.359, 2.429, 14.508], [4.745, 4.011, 14.634], [7.382, 8.456, 13.822], [1.462, 0.633, 19.62], [4.281, 1.744, 23.428], [8.188, 0.295, 23.43], [3.67, 0.113, 18.215], [2.23, 5.586, 17.774], [9.878, 1.348, 19.376], [7.346, 4.017, 20.111], [6.946, 7.337, 22.602], [1.382, 3.603, 21.819], [5.242, 7.36, 23.821], [10.462, 3.527, 23.408], [7.214, 9.507, 16.292], [10.062, 3.785, 16.26], [0.862, 3.901, 17.674], [4.787, 3.745, 18.813], [1.822, 0.2, 17.326], [8.38, 1.273, 21.0], [10.104, 3.425, 19.193], [9.538, 9.117, 23.224], [4.158, 8.349, 16.709], [1.086, 7.153, 18.535], [1.976, 5.445, 12.953], [3.521, 2.227, 19.117], [8.005, 8.095, 23.995], [8.291, 6.22, 21.457], [9.154, 5.146, 22.982], [5.671, 1.993, 21.995], [4.741, 9.47, 19.612], [2.695, 2.153, 22.346], [4.874, 5.434, 21.574], [0.117, 1.289, 17.369], [2.31, 5.059, 22.825], [2.959, 0.036, 23.588], [8.463, 9.05, 21.513], [6.366, 3.915, 21.84], [5.287, 1.359, 19.686], [3.423, 9.728, 21.226], [5.144, 1.471, 14.542], [10.237, 6.806, 23.468], [4.154, 8.973, 23.058], [6.485, 2.774, 15.379], [8.888, 0.344, 16.504], [4.611, 3.694, 23.903], [5.472, 0.054, 23.548], [7.999, 3.334, 22.886], [10.194, 5.727, 17.964], [7.809, 6.732, 18.78], [9.012, 5.43, 19.666], [2.435, 3.673, 20.093], [9.366, 1.838, 22.765], [4.525, 4.43, 11.499], [0.186, 0.389, 23.375], [2.139, 6.801, 20.255], [6.573, 2.617, 18.584], [6.808, 0.154, 21.922], [8.355, 8.527, 19.491], [5.729, 1.741, 16.991], [2.857, 7.387, 23.284], [1.668, 0.257, 21.854], [8.195, 1.653, 15.162], [1.274, 6.864, 22.076], [5.779, 8.808, 21.655], [0.302, 1.873, 21.327], [10.494, 5.114, 21.363], [0.816, 8.833, 22.191], [10.102, 7.359, 19.923], [8.222, 1.575, 18.157], [5.998, 9.476, 11.847], [6.727, 9.714, 19.621], [8.974, 7.643, 15.768], [2.12, 7.765, 14.711], [6.059, 5.008, 13.001], [7.551, 4.24, 14.338], [3.884, 7.096, 15.271], [4.623, 7.618, 19.278], [6.52, 6.793, 15.638], [10.118, 10.305, 14.955], [1.311, 8.796, 17.494], [2.771, 0.714, 15.59], [0.05, 8.095, 14.264], [4.902, 10.365, 16.057], [8.618, 5.286, 16.004], [10.322, 5.67, 14.368], [3.88, 5.641, 19.42], [2.438, 2.566, 17.481], [2.906, 5.844, 11.116], [9.949, 1.554, 13.424]]}, "structure_after_r2SCAN": {"cell_angstrom": [10.5, 10.5, 29.0], "elements": "O O O Si O O Si Si O O O O O O Si O O Si Si O O O Si O O Si Si Si Si O O O Si Si O O O O O O O O O Si O Si O O O O O O Si Si Si O Si O Si O Si O O Si O Si Si O O O O O O O Hf Hf O O O Hf O O O Hf O Hf Hf O O O O Hf O Hf O O Hf O Hf O Hf O O Hf O Hf O O O O O O Hf O O O O Hf Hf Hf O O O O O Hf O Hf O O O Hf Hf Hf O O Hf O Hf O O O O O O O O O O Ho O Ce O O O O O Ho Ho Ce O Ho O Ho Ho", "tags": "010101000100110001111001111100000010100001110011001100111000000011110011212111122111122221111111211112222122122221112211222111121211211221221121111111111111111111111", "positions_angstrom": [[1.491, 1.993, 8.627], [2.187, 4.314, 9.968], [9.067, 2.102, 5.122], [5.639, 8.346, 12.784], [9.126, 8.83, 7.279], [5.928, 2.26, 11.685], [10.117, 4.784, 8.003], [3.852, 3.66, 6.29], [1.049, 8.034, 7.346], [5.734, 8.553, 9.089], [8.272, 7.332, 5.279], [5.706, 0.946, 7.848], [7.335, 2.225, 9.453], [0.34, 10.154, 8.832], [5.2, 6.271, 6.905], [8.322, 10.027, 5.084], [3.523, 3.583, 7.85], [0.822, 0.928, 9.628], [4.38, 2.75, 11.411], [1.615, 3.583, 14.439], [10.347, 3.873, 12.368], [2.605, 4.09, 5.378], [10.39, 8.672, 8.282], [4.839, 8.883, 14.049], [10.097, 8.568, 12.114], [7.41, 2.434, 11.052], [6.705, 9.0, 10.279], [9.443, 4.606, 11.148], [1.323, 4.971, 5.753], [8.034, 4.657, 5.475], [4.728, 7.453, 5.899], [4.507, 6.543, 8.352], [7.152, 0.854, 8.6], [3.943, 8.838, 6.195], [3.265, 7.9, 10.228], [4.949, 4.838, 6.201], [9.953, 4.541, 9.605], [9.481, 3.463, 7.299], [6.614, 1.457, 5.403], [8.233, 0.871, 7.38], [0.058, 4.29, 5.013], [7.533, 10.219, 9.65], [3.352, 2.378, 12.583], [4.194, 8.03, 8.971], [1.112, 4.947, 7.381], [1.286, 8.006, 5.733], [0.632, 1.136, 11.143], [3.777, 2.198, 10.013], [4.82, 10.1, 5.768], [6.773, 6.34, 7.166], [7.889, 4.037, 11.25], [10.128, 7.755, 9.571], [9.26, 3.594, 5.682], [5.319, 1.043, 6.258], [2.706, 3.084, 9.134], [5.009, 6.874, 12.44], [7.398, 8.021, 14.869], [9.29, 6.03, 7.364], [9.034, 8.709, 5.654], [0.013, 8.662, 5.005], [8.076, 6.075, 6.282], [2.578, 8.879, 5.345], [1.52, 6.485, 5.256], [8.101, 0.973, 5.758], [9.384, 6.144, 11.572], [0.875, 4.729, 13.48], [9.37, 7.682, 11.02], [7.792, 7.892, 10.677], [3.565, 8.89, 7.774], [4.25, 2.17, 5.862], [7.253, 3.729, 16.796], [8.461, 1.554, 11.828], [6.814, 5.256, 22.512], [9.59, 9.686, 17.81], [4.101, 5.493, 22.612], [3.511, 2.461, 14.542], [4.932, 4.056, 14.507], [7.218, 8.124, 13.25], [1.462, 0.45, 18.882], [4.218, 1.59, 22.652], [8.125, 0.141, 22.654], [3.606, -0.053, 17.622], [2.541, 5.51, 16.941], [9.963, 1.202, 18.657], [7.555, 3.791, 19.495], [6.883, 7.183, 21.826], [1.319, 3.449, 21.043], [5.18, 7.206, 23.045], [10.399, 3.373, 22.632], [7.146, 9.493, 15.558], [9.835, 3.565, 15.584], [0.887, 3.529, 16.772], [5.072, 3.276, 19.079], [1.773, -0.107, 16.701], [8.289, 1.16, 20.154], [10.11, 3.225, 18.439], [9.476, 8.963, 22.447], [4.487, 8.379, 16.651], [1.258, 6.83, 17.871], [1.898, 5.587, 12.614], [3.692, 1.88, 18.415], [7.942, 7.941, 23.219], [8.228, 6.066, 20.681], [9.092, 4.993, 22.206], [5.609, 1.84, 21.219], [4.821, 8.914, 18.738], [2.632, 2.0, 21.57], [4.812, 5.28, 20.797], [0.318, 1.378, 16.73], [2.247, 4.906, 22.049], [2.896, -0.118, 22.811], [8.401, 8.897, 20.737], [6.303, 3.762, 21.064], [5.6, 0.581, 19.169], [3.298, 9.434, 20.447], [5.271, 1.484, 14.323], [10.175, 6.653, 22.692], [4.091, 8.82, 22.282], [6.641, 2.725, 15.134], [8.909, 0.043, 15.891], [4.549, 3.54, 23.126], [5.409, -0.099, 22.772], [7.936, 3.18, 22.11], [10.479, 5.374, 17.321], [8.163, 6.427, 17.853], [9.113, 5.099, 18.979], [2.35, 3.335, 19.236], [9.303, 1.685, 21.989], [4.671, 4.362, 11.392], [0.124, 0.235, 22.599], [2.215, 6.383, 19.581], [6.773, 2.208, 18.305], [6.745, 0.0, 21.146], [8.565, 8.244, 18.734], [5.449, 1.838, 16.814], [2.795, 7.233, 22.508], [1.605, 0.104, 21.078], [8.267, 1.468, 14.675], [1.211, 6.71, 21.3], [5.716, 8.654, 20.879], [0.24, 1.71, 20.563], [10.437, 4.923, 20.615], [0.753, 8.679, 21.415], [10.286, 7.116, 19.274], [8.268, 1.255, 17.424], [5.747, 9.369, 11.543], [6.788, 8.922, 18.406], [8.957, 7.769, 15.283], [2.388, 7.597, 14.424], [6.107, 5.051, 12.869], [7.619, 4.161, 14.086], [3.983, 6.934, 15.261], [4.779, 7.005, 18.776], [6.549, 6.664, 15.188], [10.444, 10.235, 14.645], [1.39, 8.448, 16.752], [2.848, 0.548, 15.127], [0.313, 8.062, 14.045], [4.953, 10.321, 15.679], [8.626, 5.301, 15.696], [10.461, 5.802, 14.294], [3.871, 5.164, 18.777], [2.829, 2.6, 16.741], [3.17, 5.903, 11.003], [10.039, 1.566, 13.129]]}, "notes_on_the_results": {"known_limit": "Where our DFT code holds a lanthanide's 4f shell in the core, it uses pslibrary's PAW files with an added f projector. That projector was set by agreement with VASP, so a repeat in VASP isn't wholly independent. "}, "run_times": ["melt and quench of 2 cells with the learned potential PET-MAD, 64 runs (165 atoms): 2,097 to 5,542 s each on 4 vCPUs (AMD EPYC, Intel Xeon).", "r²SCAN relaxation in our DFT code, 128 runs (165 atoms): 341 to 6,477 s each on 16 vCPUs (AMD EPYC, Intel Xeon).", "HSE06 single point in our DFT code, 4 runs (165 atoms): 601 to 777 s each on 16 vCPUs (AMD EPYC)."]}